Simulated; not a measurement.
{"formula": "Ba2YCu3O7", "space_group": "Pmmm", "property": "electron–phonon coupling and superconductivity", "method": {"name": "An attempt at harmonic phonons and their coupling to the electrons by linear response in r²SCAN, without spin–orbit coupling, and then at the isotropic Eliashberg equations, with an assumed μ* of 0.13, the conventional value (arXiv:cond-mat/9604124), which we take at the phonons' root mean square energy", "program": "dft", "known_error": "In our tests on 39 superconductors it gave 0.3 to 5.5 times the measured transition temperature, and typically 1.3 times, on 20 its λ was typically 1.5 times the value inferred from experiment, and a few metals that hardly superconduct, or don't, got transitions of up to 12 K."}, "notes": ["The remaining notes are on the crystal's structure and ground state.", "Without a U, r²SCAN can turn an insulating oxide or halide with moments into a metal.", "r²SCAN can give a metal moments that are too large, or that the real one lacks, and can choose the wrong order."], "caution": "Some of these results are doubtful; see the notes after them.", "values": {"electron_phonon_coupling_lambda": null, "superconducting_temperature_K": null}, "structure": {"cell": {"a": 3.82, "b": 3.868, "c": 11.638}, "sites": [["Ba", "2q", 0, 0, 0.318], ["Y", "1a", 0, 0, 0], ["Cu", "1h", 0.5, 0.5, 0.5], ["Cu", "2t", 0.5, 0.5, 0.1455], ["O", "1d", 0.5, 0, 0.5], ["O", "2r", 0, 0.5, 0.1222], ["O", "2s", 0.5, 0, 0.1223], ["O", "2t", 0.5, 0.5, 0.3411]], "relaxed_in": "r²SCAN", "starting_structure": "a measured one from the Crystallography Open Database"}, "measured": ["The measured superconducting critical temperature is 90 K, by magnetisation measurements, on detwinned single crystals (Raichle et al., arXiv:1109.5511, 2011)."], "ground_state": {"method": "r²SCAN", "program": "dft", "energy_above_hull_meV_per_atom": 9, "magnetic_order": "antiferromagnetic"}, "notes_on_the_results": {"notes": ["No value is given. The ground state has moments, which a run in PBEsol didn't keep, and this calculation is of the crystal without them.", "The run's numbers follow all the same. They may be far off.", "The DFT code relaxed the crystal again in r²SCAN, where its volume is 0.2% smaller. Linear response gave its harmonic phonons and their coupling to the electrons, on a mesh that stands for a supercell 11 Å wide. The electrons' smearing of 0.4 eV, with which the phonons were calculated, can hide a weak charge-density wave. For the sums over the Fermi surface, the phonons and their coupling were interpolated onto a much denser mesh.", "Coupling: λ = 0.22, with 0.23 states per eV per atom at r²SCAN's Fermi level. The phonons that couple have a logarithmic mean of 31.7 meV and a root mean square of 41.2 meV, so λ⟨ω²⟩ = 371 meV². That product goes inversely as the mass of the atoms that move, so it weighs light atoms most, and compares the strength of scattering only between crystals of like masses. The highest phonon is 71.6 meV.", "Phonons under 34.3 meV give half of λ. By wavevector, the 38% of the zone that couples most strongly gives half. The three lowest of the 39 branches give 5%. By the atoms that move, Ba gives 0.02, Y gives 0.01, Cu gives 0.04 and O gives 0.14.", "Transition: the isotropic Eliashberg equations give none down to 0.1 K with an assumed repulsion of μ* = 0.13, or even 0.10.", "The coupling makes the electrons 1 + λ = 1.22 times as heavy, and with that their heat capacity over the temperature is γ = 8.59 mJ/(mol K²) per formula unit. The bands alone give a plasma energy of E = 3.3 eV and a Fermi speed of v = 0.49 × 10⁶ m/s, in the mean over directions. With no isotropic transition, no gap, penetration depth or coherence length is given.", "With an eighth of the points on the mesh for the Fermi surface, λ comes out 1% higher. The full mesh's density of states is within 3% of the converged one. The phonons' own mesh wasn't refined. The phonons were calculated directly at none of the wavevectors that would double the primitive cell, so an instability there could be missed."]}, "run_times": {"this_property": ["r²SCAN single point (13 atoms, 50 k-points): 15 s on 4 vCPUs (Intel Xeon).", "r²SCAN single point (13 atoms, 486 k-points): 7 s on 16 vCPUs (AMD EPYC).", "r²SCAN relaxation (13 atoms, 240 k-points, 5 steps): 11 s on 16 vCPUs (AMD EPYC).", "r²SCAN DFPT electron–phonon coupling with its ground state, Boltzmann resistivity and Eliashberg equations (13 atoms, 243 k-points, 9-point q-mesh, 4,608-point fine k- and q-mesh): 54 min on 60 vCPUs (Intel Xeon).", "Together these used 54 vCPU-hours."]}}